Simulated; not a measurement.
{"formula": "LaMgPdGa2", "space_group": "Imm2", "property": "electric field gradients and quadrupole couplings", "method": {"name": "r²SCAN", "program": "our DFT code", "known_error": "In our tests on 74 crystals, 83 quadrupole couplings of various elements lay typically 10% from the measured ones, and within 25% four times in five, though small ones can be far off."}, "notes": ["The gradients are for atoms at rest. Vzz is the tensor's principal value of largest size. A coupling is the size of eQVzz/h, for the isotope's tabulated quadrupole moment Q (Stone, IAEA, INDC(NDS)-0833, 2021). A site's number counts its element's sites in the structure's order.", "The gradient at Pd is what is left of large parts that cancel. In our repeats of gradients over 0.3 × 10²¹ V/m² that passed our other checks, our DFT code's and VASP's sizes differed by over a quarter at 3 of 36 sites of Pd and 12 of 55 of Pt."], "caution": "Some of these results are doubtful; see the notes after them.", "values": {"sites": {"La": {"Vzz_1e21_V_per_m2": 10.1, "asymmetry": 0.39, "isotope": "139La", "quadrupole_coupling_size_MHz": 50.5, "highest_NQR_line_MHz": 10.6}, "Mg": {"Vzz_1e21_V_per_m2": 0.53, "asymmetry": 0.92, "isotope": "25Mg", "quadrupole_coupling_size_MHz": 2.57, "highest_NQR_line_MHz": 0.69}, "Pd": {"Vzz_1e21_V_per_m2": 8.51, "asymmetry": 0.06, "isotope": "105Pd", "quadrupole_coupling_size_MHz": 136, "highest_NQR_line_MHz": 40.7}, "Ga1": {"Vzz_1e21_V_per_m2": -2.13, "asymmetry": 0.18, "Vzz_axis": "along b", "isotope": "69Ga", "quadrupole_coupling_size_MHz": 8.81, "highest_NQR_line_MHz": 4.43}, "Ga2": {"Vzz_1e21_V_per_m2": 2.06, "asymmetry": 0.07, "Vzz_axis": "along a", "isotope": "69Ga", "quadrupole_coupling_size_MHz": 8.53, "highest_NQR_line_MHz": 4.27}}}, "structure": {"cell": {"a": 4.26, "b": 4.376, "c": 11.206}, "sites": [["La", "2a", 0, 0, 0], ["Mg", "2b", 0, 0.5, 0.2542], ["Pd", "2a", 0, 0, 0.6216], ["Ga", "2a", 0, 0, 0.3977], ["Ga", "2b", 0, 0.5, 0.7512]], "relaxed_in": "r²SCAN", "starting_structure": "a calculated one from the Alexandria database"}, "ground_state": {"method": "r²SCAN", "program": "our DFT code", "energy_above_hull_meV_per_atom": 75, "magnetic_order": "none"}, "notes_on_the_results": {"notes": ["By Löwdin's projections, Ga1's p orbital along the axis of Vzz holds 0.98 electrons, and the two across it 0.82 each on average; Ga2's p orbital along the axis of Vzz holds 0.80 electrons, and the two across it 0.87 each on average. These counts move charge from anions to cations, so they compare only between sites with like neighbours, and to about 0.03 electron. In our tests an imbalance of under 0.2 electron followed the gradient poorly.", "At La, Mg and Pd, a coarser mesh of k-points may change the gradient by up to a quarter, or by 0.04 × 10²¹ V/m² where it is small.", "Where the asymmetry is near 1, Vzz's sign and axis say little."]}, "run_times": {"this_property": ["Our DFT code, r²SCAN single point with electric field gradients (5 atoms, 3,840 k-points): 24 s on 16 vCPUs (AMD EPYC).", "Our DFT code, r²SCAN single point with electric field gradients (5 atoms, 1,920 k-points): 36 s on 4 vCPUs (AMD EPYC).", "Our DFT code, r²SCAN single point (5 atoms, 864 k-points): 38 s on 4 vCPUs (AMD EPYC).", "Together these used 11 vCPU-minutes."]}}